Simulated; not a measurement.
{"formula": "YZnSi", "space_group": "P6_3/mmc", "property": "relaxed structure and formation energy", "method": {"name": "r²SCAN", "program": "dft", "known_error": "On alloys and other crystals with few anions or none in our tests, it missed measured formation enthalpies by 0.05 eV per atom and volumes by 1.5% on average. Its competing phases and elements may have used any of our builds. Put on one zero, their energies agreed within 0.13 meV per atom in nine of ten, but about one magnetic run in fifty ended in another state."}, "notes": ["A learned potential took the relaxation's first steps, and DFT finished it. No distortion of lower symmetry was looked for, except any that an order of spins or orbitals brings, so the crystal may be unstable against one.", "The hull is built from a list of measured and predicted phases of these elements, in the same method. Most of those were relaxed by a learned potential and then loosely by DFT, which in a few left the potential's cell as it was.", "In our tests the cohesive energies of 22 transition metals missed by 0.4 eV per atom on average, and a compound carries its elements' errors in proportion.", "The states at the Fermi level are averaged over about 0.1 eV.", "A label such as Y1 counts that element's sites, in the structure's order.", "The formation energy is relative to hcp Y (ferromagnetic in r²SCAN, unlike the real metal; the moments lower that metal by about 40 meV per Y atom), hcp Zn and diamond Si."], "caution": "Some of these results are doubtful; see the notes after them.", "values": {"formation_energy_eV_per_atom": -0.727, "energy_above_hull_meV_per_atom": 0, "cohesive_energy_eV_per_atom": 4.15, "band_gap_eV": 0.0, "states_at_fermi_level_per_eV_per_atom": 0.39, "unenhanced_sommerfeld_coefficient_mJ_per_K2_per_mol_of_atoms": 0.91, "density_g_per_cm3": 5.17, "volume_Å3_per_atom": 19.53, "magnetic_order": "none", "dimensions_of_bonding": 3, "is_polar": false, "nearest_neighbours_Å": {"Zn–Si": 2.38, "Y–Zn": 3.03, "Y–Si": 3.06}, "neighbours": {"Y1": "6 Si at 3.06 Å and 6 Zn at 3.19 Å", "Y2": "6 Zn at 3.03 Å and 6 Si at 3.15 Å", "Zn": "3 Si at 2.38 Å and 6 Y (3 at 3.03 and 3 at 3.19 Å)", "Si": "3 Zn at 2.38 Å and 6 Y (3 at 3.06 and 3 at 3.15 Å)"}, "shortest_distances_of_other_pairs_Å": {"Zn–Zn": 3.78}, "lowest_mixture_of_other_formulas": [{"formula": "Y3Zn2Si4", "space_group": "C2/m", "share_of_atoms": 0.429, "formation_energy_eV_per_atom": -0.728, "structure_is_from": "Alexandria"}, {"formula": "Y2Zn5Si", "space_group": "Cmcm", "share_of_atoms": 0.381, "formation_energy_eV_per_atom": -0.513, "structure_is_from": "Alexandria"}, {"formula": "YSi", "space_group": "Cmcm", "share_of_atoms": 0.191, "formation_energy_eV_per_atom": -0.9, "structure_is_from": "the Materials Project"}], "energy_above_that_mixture_meV_per_atom": -48}, "structure": {"cell": {"a": 4.1, "c": 16.1}, "sites": [["Y", "2a", 0, 0, 0], ["Y", "2b", 0, 0, 0.25], ["Zn", "4f", "1/3", "2/3", 0.1327], ["Si", "4f", "1/3", "2/3", 0.6206]], "relaxed_in": "r²SCAN", "before_relaxation": {"source": "a guess, made by putting other elements into another crystal's structure, and relaxing or resizing it with learned potentials", "space_group": "P6_3/mmc", "cell": {"a": 4.117, "c": 15.78}, "sites": [["Y", "2a", 0, 0, 0], ["Y", "2b", 0, 0, 0.25], ["Zn", "4f", "1/3", "2/3", 0.1364], ["Si", "4f", "1/3", "2/3", 0.6187]]}}, "notes_on_the_results": {"notes": ["Another structure of this formula, one from the Materials Project in space group P-6m2, lies 4 meV per atom above the crystal, which counts as a tie, and has nearly the same volume.", "The relaxed crystal is itself among the listed phases, one built by analogy with a form of YZnGe.", "No lower state came from starting with parallel or opposed spins."]}, "run_times": {"relaxation_and_ground_state": ["The learned potential PET-MAD, first guess at the structure, which DFT may not use (12 atoms): 13 s on 4 vCPUs (AMD EPYC).", "r²SCAN single point, 8 runs (12 atoms): from 9 s (243 k-points, light settings) to 15 s (243 k-points, spin-polarised, light settings) on 4 vCPUs (AMD EPYC), summing to 95 s.", "r²SCAN single point, 3 runs (spin-polarised, light settings): from 11 s (12 atoms, 243 k-points) to 15 s (24 atoms, 150 k-points) on 16 vCPUs (AMD EPYC), summing to 40 s.", "r²SCAN relaxation, 2 runs (12 atoms): 8 s (243 k-points, 6 steps) and 10 s (432 k-points, 5 steps) on 16 vCPUs (AMD EPYC).", "r²SCAN single point with band energies (12 atoms, 300 k-points, bands at 96 k-points): 9 s on 16 vCPUs (AMD EPYC).", "Together these used 25 vCPU-minutes."]}}